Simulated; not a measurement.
{"formula": "Pd2AgZn5", "space_group": "I4/mmm", "property": "optical response and colour of a metal", "method": {"name": "r²SCAN", "program": "dft", "known_error": "In our tests on 21 metals, its reflectance near 633 nm missed the measured one by 4 percentage points in the median, but by 19 to 28 in copper, TiN and AuAl₂, and in an earlier test by 38 in VN."}, "notes": ["The spectrum is that of independent particles, without local fields or spin–orbit coupling. The free electrons' damping isn't calculated, but taken as 0.1 eV. The transitions between bands are smeared by 0.1 eV, and their lifetimes, which would smooth peaks and dips, are left out.", "A reflectance is a flat surface's at normal incidence, and the colour is that of its mirror reflection in daylight. They and ε are means over polarisations. The film is free-standing and has that mean ε, and the sunlight is AM1.5G. The sphere is far smaller than the wavelength, and a value for a range is a mean over photon energy. The dip is the lowest clear local minimum from 390 to 750 nm, and its place is only rough.", "The lowest plasmon is taken as the first energy at which ε₁ rises through zero with an ε₂ under 2, or under 5 if that zero is sharp. The strongest peak of energy loss can lie far higher. Over 8 eV ε₁ often grazes zero, so the plasmon can be many eV wide, and another zero could have counted. Its energy hasn't been tested against measurement."], "structure": {"cell": {"a": 4.43, "c": 11.751}, "sites": [["Pd", "4e", 0, 0, 0.2549], ["Ag", "2a", 0, 0, 0], ["Zn", "2b", 0, 0, 0.5], ["Zn", "8g", 0, 0.5, 0.1298]], "relaxed_in": "r²SCAN", "starting_structure": "a calculated one from the Alexandria database"}, "values": {"unscreened_plasma_energy_of_free_electrons_eV": 8.24, "least_unscreened_plasma_energy_over_polarisations_eV": 8.17, "polarisation_of_plasmon_and_onset": "none, as they are those of the mean ε", "lowest_plasmon_eV": 11.68, "interband_onset_eV": null, "reflectance_percent": {"450 nm": 47, "550 nm": 78, "633 nm": 84, "650 nm": 85}, "permittivity_at_633_nm": {"ε1": -16, "ε2": 6.5}, "dip_in_reflectance": {"wavelength_nm": 430, "reflectance_percent": 40}, "interband_ε2": {"0.5 eV": 49, "0.75 eV": 24, "1 eV": 19, "1.25 eV": 13, "1.5 eV": 9.5, "2 eV": 5.4, "3 eV": 6.9, "5 eV": 5.0}, "plasmonic_quality_−ε1/ε2_at_633_nm": 2.5, "colour_CIELAB": {"L*": 90, "a*": -4, "b*": 23, "C*": 23}, "sunlight_absorbed_by_an_opaque_piece_percent": 20, "daylight_through_a_10_nm_film_percent": 46, "width_of_hyperbolic_range_eV": 0.0, "absorption_of_a_small_sphere_in_water_um2_per_um3": {"400 to 700 nm": 30, "700 to 1350 nm": 1.7}, "mean_interband_ε2_from_800_to_2500_nm": 21}, "ground_state": {"method": "r²SCAN", "program": "dft", "energy_above_hull_meV_per_atom": 60, "magnetic_order": "none"}, "notes_on_the_results": {"notes": ["The free electrons' plasma energy is 8.24 eV (8.3 across c and 8.2 along c). With the transitions between bands, the lowest plasmon lies at 11.68 eV, where the mean ε₁ rises through zero and ε₂, with the free electrons' part, is 1.7.", "Up to 8 eV, the mean ε₂ of the transitions between bands has a local peak of 8.4 at 4.2 eV. It is already over 1 at 0.3 eV, the lowest energy that is looked at, so no onset is given. A clear window, in which it stays under 1 just above the plasmon, is looked for only where the plasmon lies under 5 eV.", "At 633 nm, depending on the polarisation, it reflects 81% across c and 90% along c, a contrast of 9 points.", "Between 0.5 and 5 eV, a small sphere of it in water absorbs with its most prominent peak at 2.66 eV, where its cross-section for each volume is 70 μm² per μm³ and ε is −3.5 + 2.4i for the polarisation that absorbs most. By 5 eV that cross-section has risen further, to 101. The sphere's plasmon needs ε₁ near −3.5 and a small ε₂.", "From 2.86 eV to 3.54 eV, ε₁ is negative for one polarisation and positive for another, and that is the widest of several such stretches. But to count as hyperbolic it has to be larger in size than ε₂ in both, and no such range is 0.05 eV wide. Within that stretch it comes nearest at 2.96 eV, where ε is −2.6 + 7.6i across c and 0.91 + 5.5i along c."]}, "run_times": {"this_property": ["r²SCAN single point with independent-particle optics (8 atoms, 512 k-points, 106 bands, k·p interpolation between the k-points): 79 s on 4 vCPUs (AMD EPYC)."]}}